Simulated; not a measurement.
{"formula": "YInO3", "space_group": "P6_3cm", "property": "point defect", "of": {"defect": "interstitial In"}, "method": {"name": "r²SCAN supercell at one k-point, searched from several starting structures in PBEsol, relaxed in VASP, given its energies by single points in our DFT code, corrected for its size, and set against HSE06's band edges, with VASP's changes of energy in a larger supercell of 210 atoms", "program": "VASP 6.6.1 for the supercells' structures, with our DFT code for their energies, our DFT code for the band edges and the permittivity, and pydefect 0.10.1 for the correction", "known_error": "This sort of defect wasn't checked systematically, but donors' levels deeper than 0.1 eV were 0.4 eV from measured ones on average, and anion vacancies' 0.6 eV; formation energies were 0.5 eV off for Schottky and Frenkel pairs, nearly all in halides, and a like calculation of neutral oxygen vacancies was 0.8 eV off; those tests had no larger supercell. All those tests but the oxygen vacancies' had VASP's energies for the supercells, and not our DFT code's. The cells weren't relaxed again in our DFT code, which would usually change the energies only slightly."}, "notes": ["Charges from +3 to +1 were calculated, in a supercell of 90 atoms whose images lie 10.9 Å apart. There, at one mean-value k-point, away from Γ, VASP relaxed 17 defect structures with PBEsol, and then, with r²SCAN, the best at each charge that the defect held. A relaxation stops, often at its first step in the second functional, once it is predicted to gain under 4 meV more in the first or 8 meV in the second, and that gain is counted. One that runs out of steps may have up to 50 meV left. The size correction (after Kumagai and Oba) uses a static permittivity of 12.5 to 12.7 by axis.", "The remaining notes are on the crystal's structure and ground state.", "The gap in r²SCAN is typically 20 to 30% too narrow, by our tests."], "caution": "Some of these results are doubtful; see the notes after them.", "structure": {"cell": {"a": 6.288, "c": 12.27}, "sites": [["Y", "2a", 0, 0, 0], ["Y", "4b", "1/3", "2/3", 0.0356], ["In", "6c", 0.3334, 0, 0.2702], ["O", "2a", 0, 0, 0.3022], ["O", "4b", "1/3", "2/3", 0.2422], ["O", "6c", 0.3059, 0, 0.0991], ["O", "6c", 0.3622, 0, 0.4397]], "relaxed_in": "r²SCAN", "starting_structure": "a measured one from the Crystallography Open Database"}, "values": {"host_band_gap_eV": 3.57, "stable_charges": [3, 1], "further_charges_may_be_stable": true, "transition_levels": [{"charges": "+3/+1", "above_valence_band_eV": 2.95, "below_conduction_band_eV": 0.62}], "formation_energy_with_fermi_level_at_valence_band_top_eV": {"+3": -3.89, "+1": 2.01}, "formation_energy_with_fermi_level_in_mid_gap_eV": 1.46, "growth_for_these_energies": {"favours_the_defect": "most", "chemical_potentials_from_elements_at_0_K_eV": {"In": -0.03}, "in_equilibrium_with": ["solid In₂O₃ from the Materials Project", "solid InO from Alexandria"]}, "opposite_growth": {"chemical_potentials_from_elements_at_0_K_eV": {"In": -2.98}, "in_equilibrium_with": ["O₂ gas at 1000 K and 1 bar", "solid In₂O₃ from the Materials Project"], "adds_to_formation_energy_eV": 2.95}}, "ground_state": {"method": "r²SCAN", "program": "our DFT code", "energy_above_hull_meV_per_atom": 4, "magnetic_order": "none"}, "notes_on_the_results": {"notes": ["Aligned by the mean electrostatic potential, HSE06's valence-band top lies 0.69 eV below r²SCAN's, and its conduction-band bottom 0.24 eV above r²SCAN's, whose gap is 2.64 eV with the supercell's settings. Unless it is said below, a deep level stays put while those edges move, so its depth changes by that edge's shift.", "The formation energies and levels are from single points in our DFT code with r²SCAN, at the same k-point, on the structures that VASP relaxed: the perfect cell's and the defect's at charges of +3, +2 and +1. The elements' energies are our DFT code's too, as the chemical potentials are. The structures, the spins, the orbitals that decide which states count, the trapped electron's binding, the band masses and the changes in the larger supercell are VASP's. So are r²SCAN's own gap and band edges above.", "With r²SCAN, VASP also relaxed the states that are stable or nearly so in a larger supercell, of 210 atoms whose images lie 13.8 Å apart, and corrected them likewise. That changed their energies by −0.24 eV at +3 and −0.14 eV at +1. The results include those changes, while the structures and any other state's energy are the first cell's. Counting from the valence-band top, the first cell alone gave (+3/+1) unsettled at 2.90 eV; (+1/0) shallow, about 0.034 eV from the conduction-band bottom by a hydrogen-like model. Not all of that is settled. A still larger cell might move the formation energy by up to as much again, either way.", "The level (+3/+1) is where those two charges cross, but the charge +2 may be stable between them, since the search for a trapped electron found only one that has at most a quarter of its orbital on any one atom, and whose depth this method can't give. Such a carrier can still be a small polaron that one atom shares with its neighbours. By r²SCAN or r²SCAN+rVV10, with the self-interaction taken out, most that we examined had over two thirds of their orbital on seven atoms. The charge of +1 may not be stable at all, since the state at a charge of +2 may lie lower.", "At a charge of +3, it has 6 O at 2.08 to 2.34 Å. At a charge of +1, it has 4 O at 2.06 to 2.43 Å.", "These energies put the crystal 4 meV per atom above its competing phases of other formulas, which is within the functional's error, so it is taken as level with them, which narrows the chemical potentials' range or fixes them. From its element at 0 K, whatever else that would form, it costs 0.03 eV less.", "No run was made at a negative charge, since the search stops where PBEsol shows no level of the defect's own for more electrons, so such a state isn't ruled out.", "These further numbers aren't settled. A state at a charge of +2 isn't counted, since a carrier might trap itself more deeply. If it is counted, then by r²SCAN's own states, at +3, +2 and +1, the metastable (+3/+2) lies 0.24 eV below the conduction-band bottom. At a charge of +2 the search for a trapped electron found one that is bound by 0.98 eV, but only 25% of it lies on its leading atom. The distortion that traps the electron costs 0.94 eV, so that its light would peak at 1.64 eV.", "No charge more negative than +1 was calculated. The defect may rearrange again to take more carriers, so which of those are stable isn't known.", "These numbers aren't settled, and are only for information. With the Fermi level at the valence-band top, the formation energy came out at 5.54 eV at a charge of 0. Counted from the valence-band top, the runs put the level (+1/0) at 3.53 eV.", "O₂ is taken as no richer than at 1000 K and 1 bar, and all else is at 0 K. With the Fermi level less than 1.30 eV above the valence-band top its energy is below zero, so it would form until it had pushed the Fermi level back.", "The size correction reaches 1.8 eV in the first supercell, so the energy at a charge of +3 is less sure. Only its likeliest places were calculated, so a lower one may have been missed. Only the nearest neighbours are listed, so longer bonds may be left out. HSE06 often makes so wide a gap too narrow, by a few tenths of an eV or, in the widest, by over 2 eV, so levels may lie further from one edge or both than is given, and one just inside the true gap may be missed. The edges' error also passes into the formation energies of charged states, and of those with a shallow or localised carrier.", "The remaining notes are on the crystal's structure and ground state.", "Learned potentials relaxed some other structures of this formula and put them higher, and DFT didn't calculate them, so one may still be lower."]}, "run_times": {"this_property": ["Our DFT code, r²SCAN single point, 5 runs: from 22 s (30 atoms, 32 k-points) to 1.7 min (91 atoms, 1 k-point, spin-polarised, charged cell) on 4 vCPUs (Intel Xeon), summing to 3.4 min.", "Our DFT code, HSE06 single point with band energies (30 atoms, 32 k-points, bands at 3 k-points): 97 s on 16 vCPUs (AMD EPYC).", "Our DFT code, r²SCAN single point with band energies (30 atoms, 75 k-points, bands at 4 k-points): 42 s on 4 vCPUs (Intel Xeon Platinum 8488C).", "Our DFT code, r²SCAN DFPT Γ-point phonons, permittivity and Born charges with their ground state (30 atoms, 75 k-points, further k-points of its own for the field's response): 14 min on 4 vCPUs (Intel Xeon Platinum 8375C).", "pydefect, finite-size charge corrections, 27 runs: 2 to 8 s each on 4 vCPUs, summing to 78 s.", "Its runs, timed or not, include those on the perfect crystal, and any on an element, but not those behind its hull of competing phases."]}}